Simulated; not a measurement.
{"formula": "KNdTe4", "space_group": "P4/nbm", "property": "Bader charges", "method": {"name": "r²SCAN+rVV10, with Bader's analysis of the density", "program": "our DFT code", "known_error": "In our tests on ten compounds of lanthanides with 4f in the core, our DFT code's charge on the lanthanide was 0.03 to 0.08 e higher than VASP's, and no other element's differed by more."}, "notes": ["A Bader charge is not an oxidation state: in a salt it's usually smaller, and in an alloy it also counts how the atoms share the space.", "Our own script averages the atoms' charges, and gives any maximum of the density on a bond between two like atoms of a non-metal or metalloid to those atoms.", "The values leave out spin–orbit coupling.", "The remaining notes are on the crystal's structure and ground state.", "Nd is calculated as trivalent, with its 4f electrons held in the core, so their moment and levels are left out. Its PAW file is pslibrary's, regenerated with an added f projector that was set by agreement with VASP.", "Without spin–orbit coupling, a narrow gap in r²SCAN+rVV10 of a compound of Sb, Te, Hg or Tl can be too wide as well as too narrow.", "The ground state's values with spin–orbit coupling are our DFT code's without it, plus the changes that VASP finds in r²SCAN, since our DFT code can't add it with our PAW files that hold 4f electrons in the core."], "values": {"mean_charges_e": {"K": 0.8, "Nd": 1.71, "Te": -0.63}, "mean_basin_volumes_Å3": {"K": 22.2, "Nd": 20.9, "Te": 41.2}}, "structure": {"origin_choice": 2, "cell": {"a": 6.921, "c": 8.686}, "sites": [["K", "2a", 0.25, 0.25, 0], ["Nd", "2b", 0.25, 0.25, 0.5], ["Te", "8m", 0.1073, 0.8927, 0.2807]], "relaxed_in": "r²SCAN+rVV10", "starting_structure": "a measured one from the Crystallography Open Database"}, "ground_state": {"method": "r²SCAN+rVV10", "program": "our DFT code", "energy_above_hull_meV_per_atom": 0, "magnetic_order_without_4f_moments": "none"}, "run_times": {"this_property": ["Our DFT code, r²SCAN+rVV10 single point with Bader charges (12 atoms, 96 k-points): 31 s on 4 vCPUs (AMD EPYC)."]}}